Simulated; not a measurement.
{"formula": "Ba4AgZn3", "space_group": "Pmm2", "property": "orbital make-up of the electronic states", "method": {"name": "r²SCAN, with Löwdin's projections of the states", "program": "our DFT code", "known_error": "In our tests on 61 crystals, our DFT code and VASP agreed within 0.05 eV on a centre and 1 point on a share nine times in ten, but another choice of orbitals often changes a share by 10 to 60% of itself, and typically moves a centre by 0.1 eV, or by 0.3 for an early metal's d and 0.7 for a metal's p."}, "notes": ["Our DFT code projects the states on free atoms' orbitals, made orthogonal by Löwdin's method, and our own script averages over energy, so counts and shares are approximate.", "A shell's centre is the mean energy of the middle 80% of its filled states, over all its element's atoms, and its marks are the means around their 10% and 90% points. Its count includes its share of the bonds, so a formally empty shell has one too.", "In our tests against measurement (in arXiv:1505.05245 and arXiv:2007.11150), r²SCAN put the d states of Zn and Cd 1.6 to 3.2 eV too high.", "Energies are from the Fermi level, and states are counted down to −12 eV, or −17 for Ba 5p and Zn 3d. A shell may have gaps between its marks, so its centre is a mean and needn't be a level. Weight in a distant band can pull a mark far out, and the centre too.", "Densities of states are of both spins, and are converged to about 5%, except beside narrow peaks and in dips. Those at the Fermi level are averaged over about 0.1 eV, so beside a steep edge they take in its tail.", "The rest of the states lies in shells that aren't named, such as most elements' outer s, or in no orbital, as between the atoms. Most metals' empty p shells aren't projected on, so their neighbours' counts and shares take in part of that weight.", "The empty d shell of Ba is projected on for the shares, and not for the counts.", "The d shell of Ba is wide enough to take in part of the neighbours' states, so its weight at the Fermi level can be too high.", "These states are calculated without spin–orbit coupling, which would split Ba 5p."], "structure": {"cell": {"a": 5.115, "b": 4.745, "c": 11.698}, "sites": [["Ba", "1a", 0, 0, 0], ["Ba", "1b", 0, 0.5, 0.287], ["Ba", "1c", 0.5, 0, 0.4949], ["Ba", "1d", 0.5, 0.5, 0.7912], ["Ag", "1a", 0, 0, 0.6966], ["Zn", "1b", 0, 0.5, 0.5898], ["Zn", "1c", 0.5, 0, 0.1877], ["Zn", "1d", 0.5, 0.5, 0.0975]], "relaxed_in": "r²SCAN", "starting_structure": "a calculated one from the Alexandria database"}, "values": {"filled_shells": {"Ba 5p": {"electrons_per_atom": 6.0, "centre_eV": -14.36, "lower_mark_eV": -14.6, "upper_mark_eV": -14.1}, "Ag 4d": {"electrons_per_atom": 9.9, "centre_eV": -4.94, "lower_mark_eV": -5.3, "upper_mark_eV": -4.6}, "Zn 3d": {"electrons_per_atom": 10.0, "centre_eV": -7.22, "lower_mark_eV": -7.5, "upper_mark_eV": -6.9}}, "states_at_the_fermi_level_per_eV_per_atom": 0.94, "mean_states_per_eV_per_atom_in_ranges_from_the_fermi_level": {"−1.5 to 0 eV": 0.58, "−0.3 to 0 eV": 1.07, "0 to 0.3 eV": 0.74, "0 to 1.5 eV": 1.09}, "shares_at_the_fermi_level_percent": {"Ba 5d": 68, "Ag 4d": 1, "the rest": 31}, "states_at_the_fermi_level_per_eV_per_atom_of_its_element": {"Ba 5d": 1.28, "Ag 4d": 0.038, "Zn 3d": 0.006}}, "ground_state": {"method": "r²SCAN", "program": "our DFT code", "energy_above_hull_meV_per_atom": 21, "magnetic_order": "none"}, "notes_on_the_results": {"notes": ["Within 1.5 eV of the Fermi level the density of states, per eV and atom and averaged over about 0.1 eV, is highest (1.59) at +1.10 eV. Within 1.5 eV of the Fermi level it is lowest (0.066) at the lower end of that range."]}, "run_times": {"this_property": ["Our DFT code, r²SCAN single point with density of states, 2 runs (8 atoms, 168 k-points, 1,092-point k-mesh for the density of states): 46 to 49 s each on 16 vCPUs (AMD EPYC).", "Of these, the runs added for the analysis of the shells (methods run: r²SCAN) used 13 vCPU-minutes.", "Of these, the runs added for the analysis of the Fermi level (methods run: r²SCAN) used 12 vCPU-minutes.", "A calculation may also rest on runs that weren't added for it."]}}